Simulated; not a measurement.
{"formula": "Ba2TiAs3", "space_group": "Cmcm", "property": "electric field gradients and quadrupole couplings", "method": {"name": "r²SCAN+rVV10", "program": "dft", "known_error": "In our tests on 74 crystals, none a known magnet or with a U, 83 quadrupole couplings lay typically 10% from the measured ones, but small ones can be far off, and in four salts with nearly degenerate d orbitals Fe's Mössbauer splittings were mostly 1.6 to 3 times too large."}, "notes": ["The gradients are for atoms at rest. Vzz is the tensor's principal value of largest size. A coupling is the size of eQVzz/h, for the isotope's tabulated quadrupole moment Q (Stone, IAEA, INDC(NDS)-0833, 2021). A site's number counts its element's sites in the structure's order.", "The gradients are those of the magnetic state, whose order, uneven filling of the orbitals or slight distortion can give a site a gradient or an asymmetry that the structure's symmetry forbids. Where it makes a site's atoms differ, the largest is given. An NQR line leaves out the hyperfine field of that order, which would split it."], "caution": "Some of these results are doubtful; see the notes after them.", "structure": {"cell": {"a": 12.637, "b": 9.186, "c": 5.845}, "sites": [["Ba", "8g", 0.1482, 0.1673, 0.25], ["Ti", "4c", 0, 0.5952, 0.25], ["As", "4c", 0, 0.8584, 0.25], ["As", "8e", 0.3491, 0, 0]], "relaxed_in": "r²SCAN+rVV10", "starting_structure": "a calculated one from the Alexandria database"}, "values": {"sites": {"Ba": {"Vzz_1e21_V_per_m2": 9.02, "asymmetry": 0.14, "isotope": "137Ba", "quadrupole_coupling_size_MHz": 51.4, "highest_NQR_line_MHz": 25.8}, "Ti": {"Vzz_1e21_V_per_m2": -2.63, "asymmetry": 0.13, "isotope": "49Ti", "quadrupole_coupling_size_MHz": 15.7, "highest_NQR_line_MHz": 3.36}, "As1": {"Vzz_1e21_V_per_m2": -9.13, "asymmetry": 0.16, "Vzz_axis": "along b (towards a neighbouring Ti)", "isotope": "75As", "quadrupole_coupling_size_MHz": 68.6, "highest_NQR_line_MHz": 34.5}, "As2": {"Vzz_1e21_V_per_m2": 22.9, "asymmetry": 0.24, "Vzz_axis": "at 60° to its shortest bond (to Ti)", "isotope": "75As", "quadrupole_coupling_size_MHz": 172, "highest_NQR_line_MHz": 86.8}}}, "ground_state": {"method": "r²SCAN+rVV10", "program": "dft", "energy_above_hull_meV_per_atom": 0, "magnetic_order": "antiferromagnetic", "kind_of_order_is_decided_in_this_method": false}, "notes_on_the_results": {"notes": ["By Löwdin's projections, As1's p orbital along the axis of Vzz holds 1.32 electrons, and the two across it 1.31 each on average; As2's p orbital along the axis of Vzz holds 1.04 electrons, and the two across it 1.38 each on average. These counts move charge from anions to cations, so they compare only between sites with like neighbours, and to about 0.03 electron. In our tests such counts followed large changes of a gradient, but not always those of about 10%.", "At Ba and Ti, a coarser mesh of k-points may change the gradient by up to a quarter, or by 0.04 × 10²¹ V/m² where it is small.", "The remaining notes are on the crystal's structure and ground state.", "The magnetic order is undecided, since the lowest states are too close to rank with confidence. Only some starts reach its moments, and DFT often gives such a metal moments that the real one lacks, so this one's may not be real."]}, "run_times": {"this_property": ["r²SCAN+rVV10 single point with electric field gradients, 2 runs (24 atoms, spin-polarised): 2.3 min (140 k-points) and 4.9 min (288 k-points) on 16 vCPUs (AMD EPYC).", "r²SCAN+rVV10 single point (24 atoms, 144 k-points, spin-polarised): 3.2 min on 16 vCPUs (AMD EPYC).", "Together these used 2.8 vCPU-hours."]}}